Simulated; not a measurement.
{"formula": "Ni2RhSi2", "space_group": "C2/m", "property": "electric field gradients and quadrupole couplings", "method": {"name": "r²SCAN", "program": "our DFT code", "known_error": "In our tests on 74 crystals, 83 quadrupole couplings of various elements lay typically 10% from the measured ones, and within 25% four times in five, though small ones can be far off."}, "notes": ["The gradients are for atoms at rest. Vzz is the tensor's principal value of largest size. A coupling is the size of eQVzz/h, for the isotope's tabulated quadrupole moment Q (Stone, IAEA, INDC(NDS)-0833, 2021). A site's number counts its element's sites in the structure's order."], "caution": "Some of these results are doubtful; see the notes after them.", "values": {"sites": {"Ni1": {"Vzz_1e21_V_per_m2": -3.33, "asymmetry": 0.23, "Vzz_axis": "at 59° to its shortest bond (to Si)", "isotope": "61Ni", "quadrupole_coupling_size_MHz": 13.0, "highest_NQR_line_MHz": 6.58}, "Ni2": {"Vzz_1e21_V_per_m2": 3.19, "asymmetry": 0.48, "Vzz_axis": "at 36° to its shortest bond (to Si)", "isotope": "61Ni", "quadrupole_coupling_size_MHz": 12.5, "highest_NQR_line_MHz": 6.49}, "Rh": {"Vzz_1e21_V_per_m2": 4.41, "asymmetry": 0.46}, "Si1": {"Vzz_1e21_V_per_m2": -3.19, "asymmetry": 0.94}, "Si2": {"Vzz_1e21_V_per_m2": -3.67, "asymmetry": 0.49}}}, "structure": {"cell": {"a": 12.027, "b": 2.977, "c": 8.176, "beta": 125.04}, "sites": [["Ni", "4i", 0.0341, 0, 0.1857], ["Ni", "4i", 0.2465, 0, 0.6129], ["Rh", "4i", 0.336, 0, 0.1993], ["Si", "4i", 0.3696, 0, 0.9415], ["Si", "4i", 0.4235, 0, 0.5576]], "relaxed_in": "r²SCAN", "starting_structure": "a calculated one from the Alexandria database"}, "ground_state": {"method": "r²SCAN", "program": "our DFT code", "energy_above_hull_meV_per_atom": 96, "magnetic_order": "none"}, "notes_on_the_results": {"notes": ["By Löwdin's projections, Ni1's d orbitals hold 8.91 electrons, and dxy + dx²−y² − (dxz + dyz)/2 − dz² is −0.10, with z along the axis of Vzz; Ni2's d orbitals hold 8.92 electrons, and dxy + dx²−y² − (dxz + dyz)/2 − dz² is +0.07, with z along the axis of Vzz. These counts move charge from anions to cations, so they compare only between sites with like neighbours, and to about 0.03 electron. A positive imbalance makes Vzz more positive, but uneven p orbitals, which aren't counted, often outweigh it.", "The gradient at Ni1 and Ni2 is less sure than the known error says. In our repeats of gradients over 0.3 × 10²¹ V/m² that passed our other checks, our DFT code's and VASP's sizes differed by over a quarter at 17 of 48 sites of Ni and 12 of 44 of Ir, against 4% of all others.", "At Rh, Si1 and Si2, a coarser mesh of k-points may change the gradient by up to a quarter, or by 0.04 × 10²¹ V/m² where it is small.", "Where the asymmetry is near 1, Vzz's sign and axis say little."]}, "run_times": {"this_property": ["Our DFT code, r²SCAN single point with electric field gradients, 2 runs (10 atoms): 26 s (1,728 k-points) and 59 s (3,300 k-points) on 16 vCPUs (AMD EPYC).", "Our DFT code, r²SCAN single point (10 atoms, 756 k-points): 22 s on 16 vCPUs (AMD EPYC).", "Together these used 29 vCPU-minutes."]}}